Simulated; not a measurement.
{"film": "amorphous In₂O₃ (in cells of 150 atoms)", "defect": "one H in an oxygen vacancy", "series": "Single H atoms in oxygen vacancies in amorphous In₂O₃ (in cells of 150 atoms), from site to site", "method": "Plane-wave PAW DFT in our DFT code, at the one k-point (¼, ¼, ¼) and at the film's own fixed lattice. r²SCAN found the structures, with the middle of a smooth cutoff at 330 eV in the searches and then at 540 eV. HSE06, DD-PBE0 and HISS are single points at those structures, at 510 eV. DD-PBE0 has 1/ε∞ = 0.238 of exact exchange, by the film's calculated ε∞, and HISS is a double range-separated hybrid. An even number of electrons was relaxed without spin, and then tested for a lower magnetic state in r²SCAN, but in the hybrids only at saddles with a narrow gap. \"HSE06, relaxed\" is no single point, but has each structure converged again in HSE06. At each charge DFT relaxed starting structures about the site, and for a full shell that stayed there a learned potential proposed more. The lowest form at the site was taken, which needn't be the lowest in the cell. Where hops were searched, it then settled, step by step, into any lower minimum that it reaches with its electrons kept, either over less than 0.2 eV or, if that minimum is no hop away, by a way no higher than its lowest hop. Values are for the settled form unless they say otherwise. Only forms with the H on metal were searched, and a hydroxyl beside trapped electrons may lie lower, as one did by 1.1 eV in r²SCAN in a cell of amorphous SnO₂. Further electrons count as the defect's if a metal within 4.2 Å of the H has a good share of them, so their trap may be a new bond beside it. Some starts at −1 moved metals, an O or the H by 1 to 3 Å to make room for one, and how fast such a form arises is unknown. The learned potential followed up only the first round of those starts, and only where that gave a new or lower form. A formation energy has the Fermi level at the conduction edge, counts O from ½O₂ and H from ½H₂ at rest, and has Kumagai and Oba's correction for a charge's images. A level (q/q′) is the Fermi level at which those charges tie. Levels are counted from the same method's conduction edge in the perfect cell, with its atoms at rest, so a negative one is in the gap and a positive one in the band. That edge is at Γ, from a 2×2×2 mesh. Electrons that spread over more than a quarter of the atoms are the band's, and give no value. Atoms' shares and charges, lengths and harmonic wavenumbers are r²SCAN's. A free energy adds the ideal gas and three modes for each atom that comes or goes, and no other change in the film's vibrations or edges. To see whether the glass itself had relaxed, each full shell's form was undone, with any missing O put back in the best of up to 25 holes. A form one hop away wasn't, and may include such a gain. It's the end of one of the lowest few hops, and others may end lower. A metal counts as bonded to O and to H within 2.65 and 2.45 Å for In. A bond to O is broken or made if it passes that by 0.15 Å on both sides. Coordinates are in Å from the O, the vacant site, the H or the middle of two H.", "film's_making": "The film is modelled by 6 cubic and periodic cells of 150 atoms, with no surface and no hydrogen of their own. They're fully oxidised (In at +3), so no cation dopes them, and they have no carriers. A learned potential cooled each from a melt, at 30 K/ps from 1,900 to 700 K, at no pressure. 6 more of this film's cells were dropped for beginning to crystallise. r²SCAN relaxed the cells to zero pressure, though a cube keeps a shear stress, mostly of 1 to 2 GPa, and aged them: it put a vacancy (neutral, and +2) or a proton at each O, or a hydride beside each metal atom, relaxed, undid that and relaxed again, and kept forms that were over 0.04 eV lower with no O–O or metal–metal bond. A wider search can still find lower ones. A sputtered or ALD film isn't made so, and its structure may differ.", "known_errors": "A random sample of defects was repeated, across some tens of amorphous oxides of In or Sn with various other cations. At the same structures, 34 r²SCAN levels differed in VASP by 0.03 eV, and 70 formation energies by 0.05 (root mean squares; 2 and 4% of the gap). From each method's conduction edge, 136 levels lay on average 0.53 eV higher in r²SCAN than in the RPA with G₀W₀'s edge, and 0.38 higher in HSE06 (20 and 14% of G₀W₀'s gap). DD-PBE0's and HISS's differed from the RPA's by 2 and 4% of it (root mean squares), though their gaps are 19 and 23% wider. None of those was a one-electron level, or that of a hydroxyl's own search. The following tests are of the same methods in amorphous In–Ga–Zn oxides, and not in this film. At 34 sites r²SCAN's search was repeated with twice the effort and another seed. Of their 60 forms, 49 kept their energy within 0.05 eV. Seven came out lower, by up to 0.4 eV (about 30% of r²SCAN's gap), and four higher, by up to 0.75. Forms in five compositions were relaxed again in cells eight times as large, in r²SCAN at the lower cutoff and with no new search. Some bare vacancies then gave their electrons to the band, and fell by 0.4 to 1.5 eV (30% of r²SCAN's gap or more), so the small cell can hold forms that a film wouldn't. They were all three neutral ones whose filled level lay within 0.3 eV of the conduction edge, three of 13 from there to 0.7, and seven of nine at +1 within 0.6, but none of 13 deeper forms. With electrons kept at the defect, 39 levels moved by 0.05 eV (root mean square; 4% of that gap), and 81 formation energies by 0.06, but 20 others, in which more than five atoms move over 0.5 Å, by 0.18 (15%). Those tests were made before starts that rearrange the film were added at −1. With about twice the starts, that form's energy then stayed within 0.05 eV at 11 of 16 sites, fell at two, by up to 0.7 eV (about half of r²SCAN's gap), and rose at three, by up to 0.5. In cells eight times as large, 20 forms with two electrons trapped beside one H were relaxed again too. Five of the nine whose filled level lay over r²SCAN's conduction edge or within 0.3 eV of it gave them to the band, but none of 11 deeper ones. With their electrons kept, their levels moved by 0.05 eV (root mean square; 3% of r²SCAN's gap).", "lab_check": "Nothing that this method gives for defects in this film has been checked against measurements. Against six measured amorphous oxides with Sn or Mg, HSE06's gaps were on average 31% too narrow, and HISS's and DD-PBE0's 12 and 15% off (root mean squares). What follows is of the same method in oxides of In, Ga and Zn alone. We found no measured thermodynamic level or formation energy of this defect in an amorphous film, so those and their trends with composition are unchecked. In crystalline ZnO, r²SCAN makes H on an O site a shallow donor, as is observed. Five of hydrogen's harmonic wavenumbers in crystalline ZnO and In₂O₃ were 5.3% from measured ones in r²SCAN (root mean square, with the stretches' anharmonicity taken out), which just misses our bar of 5%. This defect's two were 8% low and 5% high. HSE06's gap of amorphous InGaZnO₄ is 21% under measured ones, and DD-PBE0's and HISS's are 8 to 9% over.", "cell": {"atoms": "In60 O90", "side_Å": 12.49, "film's_density_g/cm³": 7.01}, "site": "cell 5, site 92 (In4), an O that was chosen at random, apart from its cell's others", "that_O_in_the_perfect_film": {"its_metals_(and_how_many_O_each_has)": "In at 2.03 Å (5 O), In at 2.18 Å (6 O), In at 2.24 Å (6 O), In at 2.26 Å (7 O)", "Bader_charge_e": -1.28, "electron's_potential_energy_over_the_mean_at_O_eV": 0.18, "atoms_within_3.5_Å_xyz": "O 0.00 0.00 0.00; In 1.89 -0.46 0.60; In -1.14 0.63 -1.75; In -1.45 -1.57 0.68; In -0.61 1.76 1.28; O 0.64 0.46 2.57; O -2.43 0.37 1.11; O -0.61 2.49 -0.86; O -2.09 -1.17 -1.31; O 0.26 -0.90 -2.67; O 0.17 -2.57 1.60; O 2.63 1.23 -1.44; O 1.20 3.07 1.06; O 3.00 -1.51 -0.89"}, "cell's_gap_eV": {"r²SCAN": 0.99, "HSE06": 1.89, "DD-PBE0": 2.47, "HISS": 2.83, "HSE06, relaxed": 1.95}, "calculated_static_permittivity_in_the_correction": 16.6, "charges": [{"charge": "+1", "starting_structures": "25", "hydrogen_is": "H on metal", "hydrogen": [{"nearest_O_Å": 2.516, "its_metals": "In at 1.76 Å (4 O), In at 2.39 Å (5 O)", "Bader_charge_e": -0.41}], "from_the_chosen_site_Å": 0.46, "film's_change": {"furthest_move": "In by 0.36 Å"}, "atoms_within_3.5_Å_xyz": "H 0.00 0.00 0.00; In 1.58 -0.13 0.77; In -1.78 -1.33 0.90; O -0.02 -0.50 -2.46; In -1.69 0.99 -1.80; O -2.32 -0.85 -1.07; O 0.26 0.83 2.59; O -0.85 2.58 -0.69; In -0.95 2.22 1.46; O -0.13 -2.23 1.81; O -2.56 0.68 1.22; O 2.78 -1.17 -0.70; O 2.40 1.54 -1.26; In 2.14 -0.16 -2.52", "H's_wavenumbers_cm⁻¹": [1639, 687, 534], "formation_energy_eV": {"r²SCAN": 1.97, "HSE06": 1.85, "DD-PBE0": 2.11, "HISS": 2.48, "HSE06, relaxed": 1.9}, "of_which_the_images'_correction_in_r²SCAN_eV": 0.08, "to_add_for_a_free_energy_eV": {"for its O, against 0.2 bar of O₂": {"100 °C": -0.39}, "for its H, against 0.05 bar of H₂": {"100 °C": 0.29}, "note": "Those two gases can't be in equilibrium together. In H₂, water sets a far lower potential for O, which wasn't calculated."}}, {"charge": "0", "starting_structures": "2, of which 1 gave electrons to the conduction band", "hydrogen_is": "H on metal", "hydrogen": [{"nearest_O_Å": 2.578, "its_metals": "In at 1.75 Å (5 O), In at 2.40 Å (5 O)", "Bader_charge_e": -0.41}], "trapped_electrons": {"of_the_highest_filled_level": "In with 4 O has 22% (and gains 0.40 e), In with 5 O has 9% (and gains 0.17 e), In with 5 O has 4% (and gains 0.11 e)", "closest_of_those_metals": "In–In at 3.15 Å, against 3.08 in the perfect film"}, "from_the_chosen_site_Å": 0.59, "film's_change": {"furthest_move": "O by 2.75 Å", "move_over_0.5_Å": "4 O and 1 In", "bonds_broken": "6 In–O", "bonds_made": "4 In–O"}, "trapped_electrons'_Kohn–Sham_level_eV": {"r²SCAN": -0.13, "HSE06": -0.56, "DD-PBE0": -1.12, "HISS": -1.11, "HSE06, relaxed": -0.53}, "formation_energy_eV": {"r²SCAN": 5.73, "HSE06": 5.56, "DD-PBE0": 5.56, "HISS": 6.05, "HSE06, relaxed": 5.56}}, {"charge": "−1", "starting_structures": "85, of which 73 gave electrons to the conduction band and 2 trapped their charge elsewhere in the film", "hydrogen_is": "H on metal", "hydrogen": [{"nearest_O_Å": 2.573, "its_metals": "In at 1.75 Å (4 O), In at 2.37 Å (5 O)", "Bader_charge_e": -0.41}], "trapped_electrons": {"of_the_highest_filled_level": "In with 4 O has 22% (and gains 0.74 e), In with 5 O has 9% (and gains 0.24 e), In with 5 O has 5% (and gains 0.17 e)", "closest_of_those_metals": "In–In at 2.92 Å, against 3.08 in the perfect film"}, "from_the_chosen_site_Å": 0.61, "film's_change": {"furthest_move": "O by 2.81 Å", "move_over_0.5_Å": "4 O and 1 In", "bonds_broken": "6 In–O", "bonds_made": "5 In–O"}, "atoms_within_3.5_Å_xyz": "H 0.00 0.00 0.00; In 1.60 0.14 0.69; In -1.80 -1.29 0.85; O -0.05 -0.43 -2.54; O -2.32 -0.80 -1.11; In -1.69 1.05 -1.85; O -0.15 -2.10 1.83; O -0.94 2.57 -0.59; O 0.28 1.15 2.55; In -1.17 2.26 1.49; O -2.63 0.70 1.27; O 2.82 -0.94 -0.74; O 2.31 1.81 -1.27; In 2.11 0.06 -2.54; O 2.32 -0.93 2.35", "H's_wavenumbers_cm⁻¹": [1657, 668, 573], "trapped_electrons'_Kohn–Sham_level_eV": {"r²SCAN": -0.15, "HSE06": -0.61, "DD-PBE0": -1.17, "HISS": -1.12}, "formation_energy_eV": {"r²SCAN": 5.9, "HSE06": 5.54, "DD-PBE0": 5.28, "HISS": 5.62}, "of_which_the_images'_correction_in_r²SCAN_eV": 0.02, "to_add_for_a_free_energy_eV": {"for its O, against 0.2 bar of O₂": {"100 °C": -0.39}, "for its H, against 0.05 bar of H₂": {"100 °C": 0.29}, "note": "Those two gases can't be in equilibrium together. In H₂, water sets a far lower potential for O, which wasn't calculated."}}], "level_(+1/−1)_from_the_conduction_edge_eV": {"r²SCAN": 1.97, "HSE06": 1.84, "DD-PBE0": 1.58, "HISS": 1.57}, "stable_charge_at_the_conduction_edge,_before_any_hop": {"r²SCAN": "+1", "HSE06": "+1", "DD-PBE0": "+1", "HISS": "+1"}, "those_methods_agree_on_it": true, "formation_energy_of_this_site's_vacancy_with_no_H,_before_any_settling_elsewhere,_by_charge_eV": {"0": {"r²SCAN": 3.23, "HSE06": 2.83, "DD-PBE0": 2.84, "HISS": 3.16, "HSE06, relaxed": 2.83}}, "energy_of_filling_it_from_H₂,_for_each_H,_with_electrons_at_the_conduction_edge_eV": {"from charge 0 to +1": {"r²SCAN": -1.26, "HSE06": -0.98, "DD-PBE0": -0.73, "HISS": -0.69, "HSE06, relaxed": -0.92}}, "notes": ["At charge 0, in r²SCAN, HSE06 and relaxed HSE06, the highest filled level lies over the conduction edge or within 0.6 eV of it, so in a larger cell the band may take its electrons.", "At charge −1, in r²SCAN, the highest filled level lies over the conduction edge or within 0.3 eV of it, so in a larger cell the band may take its electrons.", "At charge −1, relaxing in HSE06 led to another structure, with a move of 0.5 Å, so that has no value.", "At charge −1, a start whose charge was trapped further off, and so doesn't count as this defect's, lay 0.4 eV lower in the search."], "note_on_the_runs": "A run of rough relaxations has up to four, with the time of all and the steps of the longest.", "run_times": ["rough r²SCAN relaxations of a search, in our DFT code, 48 runs (150 atoms): 38 to 1,783 s each on 4 vCPUs (AMD EPYC, AMD EPYC 9755, Intel Xeon).", "relaxations with a learned potential, and not DFT (150 atoms): 5 s on one shared H100.", "r²SCAN relaxation and single point, in our DFT code, 4 runs (150 atoms): 117 to 530 s each on 8 vCPUs (AMD EPYC, AMD EPYC 9755, Intel Xeon).", "single points in HSE06, DD-PBE0, HISS, with the search for lower states, in our DFT code (150 atoms): 752 s on 16 vCPUs (Intel Xeon).", "HSE06 relaxation and single point, in our DFT code (150 atoms): 302 s on 16 vCPUs (AMD EPYC).", "r²SCAN force constants by finite differences, in our DFT code, 3 runs (150 atoms): 131 to 362 s each on 8 vCPUs (AMD EPYC, AMD EPYC 9755, Intel Xeon).", "single points in HSE06, DD-PBE0, HISS, with the search for lower states, in our DFT code, 3 runs (150 atoms): 35 to 128 s each on one H100.", "HSE06 relaxation and single point, in our DFT code, 3 runs (150 atoms): 22 to 50 s each on one H100.", "the molecule O₂ in each method, in our DFT code (2 atoms): 202 s on 8 vCPUs (AMD EPYC).", "the molecule H₂ in each method, in our DFT code (2 atoms): 105 s on 8 vCPUs (AMD EPYC).", "single points in r²SCAN, HSE06, DD-PBE0, HISS, with the search for lower states, in our DFT code (150 atoms): 1,859 s on 32 vCPUs (AMD EPYC).", "single points in HSE06, with the search for lower states, in our DFT code (150 atoms): 947 s on 32 vCPUs (AMD EPYC)."]}